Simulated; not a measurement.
{"formula": "ThH2S", "space_group": "Pmmn", "property": "refractive index and optical absorption", "method": {"name": "r²SCAN by independent particles, moved to HSE06's gap, without excitons, local fields, phonons or spin–orbit coupling", "program": "dft", "known_error": "In our tests on 54 crystals with direct gaps over 1.2 eV, it missed the refractive index measured below the gap by 3% on average, while Abbe numbers were about a quarter too high, and absorption near the edge was often only half the measured."}, "notes": ["The onsets share the error of HSE06's gap. In our tests on 150 semiconductors to which it gave 1 to 4 eV, HSE06 missed the measured gap by 0.3 eV on average, and was up to about 1 eV too narrow in ionic ones.", "Coordinates of k are in the reciprocal axes of the conventional cell.", "The remaining notes are on the crystal's structure and ground state.", "The gap in r²SCAN is typically 20 to 30% too narrow, by our tests."], "caution": "Some of these results are doubtful; see the notes after them.", "values": {"refractive_index_at_long_wavelengths": 2.75, "electronic_permittivity": 7.55, "refractive_index_at_589_nm": 2.95, "refractive_index_at_589_nm_by_polarisation": {"along a": 2.93, "along b": 2.93, "along c": 2.98}, "birefringence_at_long_wavelengths": 0.02, "birefringence_at_589_nm": 0.057, "abbe_number": null, "onset_of_direct_absorption_at_1_per_μm_eV": 3.08, "onset_above_band_gap_eV": 0.45, "onset_of_direct_absorption_at_10_per_μm_eV": 3.57, "direct_absorption_at_589_nm_per_μm": 0, "efficiency_of_an_ideal_solar_cell_0.5_μm_thick_by_direct_absorption_percent": 5.0}, "structure": {"origin_choice": 2, "cell": {"a": 3.93, "b": 5.547, "c": 5.259}, "sites": [["Th", "2a", 0.25, 0.25, 0.2052], ["H", "4e", 0.25, 0.5487, 0.8989], ["S", "2b", 0.25, 0.75, 0.3951]], "relaxed_in": "r²SCAN", "starting_structure": "a calculated one from the Alexandria database"}, "ground_state": {"method": "r²SCAN", "program": "dft", "energy_above_hull_meV_per_atom": 0, "magnetic_order": "none"}, "notes_on_the_results": {"notes": ["Every transition is moved up by 0.34 eV, which makes the least direct gap 2.64 eV, as in HSE06. That is also its band gap.", "The transition across r²SCAN's least direct gap, at the zone-boundary point k = (0, 0, 0.5), is forbidden or nearly so: its Kane energy 2|p|²/m is under 0.01 eV. The first transition at that point whose mean Kane energy is 1 eV or more lies 0.49 eV higher.", "Direct absorption that is under 1 per μm, but can still matter in a thick piece, begins at the least direct gap of 2.64 eV.", "Some polarisation reaches 1 per μm at 2.86 eV, and at 3.48 eV all of them do, a spread of 0.62 eV. By axis, it is first reached at 3.32 eV along a, 3.48 eV along b and 2.86 eV along c.", "Up to 10 eV, the mean ε₂, smoothed by 0.1 eV, has peaks of 16 at 4.9 eV and 8.0 at 7.4 eV.", "The mean index rises by 0.1777 from 656 to 486 nm, for an Abbe number of 11.0, which doesn't count, since the crystal absorbs at or near those wavelengths.", "Sunlight (AM1.5G) offers 4.6 mA/cm² above the band gap of 2.64 eV, of which a film 500 nm thick on a mirror, with no reflection at its front, absorbs 2.3. With only the radiative loss of a perfect absorber with that gap, a film's efficiency would be 5.0%.", "Spin–orbit coupling, which is left out, narrows the least direct gap by 0.06 eV, and may move the onsets by as much."]}, "run_times": {"this_property": ["HSE06 single point with band energies (8 atoms, 72 k-points, bands at 6 k-points): 7 s on 16 vCPUs (AMD EPYC).", "r²SCAN single point with independent-particle optics (8 atoms, 144 k-points, 72-point k-mesh for the optics, 70 bands, k·p interpolation between the k-points): 17 s on 4 vCPUs (AMD EPYC).", "r²SCAN single point with independent-particle optics (8 atoms, 144 k-points, 1 k-point for the optics, 37 empty bands): 4 s on 4 vCPUs (AMD EPYC).", "Together these used 3.3 vCPU-minutes."]}}